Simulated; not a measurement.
{"formula": "CsHoZnTe3", "space_group": "Cmcm", "property": "relaxed structure and ground state", "method": {"name": "HSEsol", "program": "our DFT code", "in_general": "The crystal is relaxed with density functional theory in our DFT code, a plane-wave PAW code, using HSEsol, a hybrid of PBEsol with a quarter of exact exchange at short range, with spin. DFT starts from a learned potential's guess (PET-MAD or PET-OMat) where that lies near the starting structure, and from the starting structure too where the guess goes far. A few collinear magnetic orders are tried wherever a moment survives, and the relaxation keeps the starting symmetry unless such an order lowers it. All this is at 0 K, for perfectly ordered crystals, without zero-point energy, spin–orbit coupling, a Hubbard U or long-range dispersion forces. Here r²SCAN relaxes each crystal first and searches its magnetic orders. HSEsol then relaxes it again on a coarser k-mesh, and its energy is corrected to the usual mesh by the change that r²SCAN shows between the two. In HSE06, where we tested it, that leaves an error of about 2 meV per atom in an insulator, and up to 20 in a metal. Where both functionals give a crystal no moments and a gap of over 0.15 eV, and r²SCAN shows that the coarser mesh displaces its structure, that is corrected in the same way.", "caveats": ["Holding 4f in the core can leave false steps in formation energy against La and Lu, which keep it in the valence. We haven't measured them in HSEsol. A frozen 4f shell overstates the lanthanides' contraction. In our r²SCAN tests against measured cells, insulators' volumes were typically 2% too large with Pr or Nd and 1 to 2% too small with Dy to Tm, against 0.5% too large with Y, La or Lu.", "Spin–orbit coupling, which is left out, may narrow this gap. In our tests on 257 tellurides, pooled over methods from PBE and r²SCAN to hybrids and G₀W₀, it took 0.2 eV off the gap in the median, and up to 0.6.", "HSEsol keeps HSE06's screening length, which HSE06's authors chose partly by its agreement with 13 solids' measured band gaps, and this crystal may have been among them.", "Our PAW files hold the 4f electrons of Ho in the core, as those of a trivalent ion, so its 4f moments and levels are left out unless a method treats that shell by name."]}, "notes": ["Ho is calculated as trivalent, with its 4f electrons held in the core, so their moment and levels are left out. Its PAW file is pslibrary's, regenerated by Quantum ESPRESSO 7.5's atomic code with an added f projector that was set by agreement with VASP.", "Holding 4f in the core can leave false steps in formation energy against La and Lu, which keep it in the valence. We haven't measured them in HSEsol. A frozen 4f shell overstates the lanthanides' contraction. In our r²SCAN tests against measured cells, insulators' volumes were typically 2% too large with Pr or Nd and 1 to 2% too small with Dy to Tm, against 0.5% too large with Y, La or Lu."], "structure": {"cell": {"a": 4.35, "b": 16.83, "c": 11.496}, "sites": [["Cs", "4c", 0, 0.2533, 0.25], ["Ho", "4a", 0, 0, 0], ["Zn", "4c", 0, 0.5365, 0.25], ["Te", "4c", 0, 0.9397, 0.25], ["Te", "8f", 0, 0.38, 0.5575]], "relaxed_in": "HSEsol", "starting_structure": "a measured one from the Crystallography Open Database", "before_relaxation": {"space_group": "Cmcm", "cell": {"a": 4.376, "b": 16.721, "c": 11.582}, "sites": [["Cs", "4c", 0, 0.2555, 0.25], ["Ho", "4a", 0, 0, 0], ["Zn", "4c", 0, 0.5397, 0.25], ["Te", "4c", 0, 0.9411, 0.25], ["Te", "8f", 0, 0.3776, 0.556]]}}, "values": {"volume_Å3_per_atom": 35.06, "density_g_per_cm3": 5.89, "formation_energy_eV_per_atom": -1.28, "band_gap_eV": 2.0, "least_direct_gap_eV": 2.02, "magnetic_order_without_4f_moments": "none"}, "measured": ["Measured at 153 K: a = 4.376 Å, b = 16.721 Å and c = 11.582 Å (Yao et al., Inorganic Chemistry, 2004; COD 4312035). The relaxed volume is 0.7% smaller. In the measured cell, the relaxed fractional coordinates put every atom within 0.06 Å of its measured place."], "notes_on_the_results": {"notes": ["Relaxed CsHoZnTe₃: space group Cmcm, 12 atoms in the primitive cell, 35.06 Å³ per atom, 5.89 g/cm³", "Neighbours: Cs has 8 Te (2 at 3.82, 4 at 3.83 and 2 at 4.13 Å). Ho has 6 Te (4 at 3.04 and 2 at 3.05 Å) [HoTe₆ octahedron]. Zn has 4 Te (2 at 2.62 and 2 at 2.72 Å) [ZnTe₄ tetrahedron, angles 106 to 115°]. Te1 has 2 Zn at 2.72 Å (106° apart), 2 Ho at 3.05 Å and 2 Cs at 3.82 Å. Te2 has 1 Zn at 2.62 Å, 2 Ho at 3.04 Å and 3 Cs (2 at 3.83 and 1 at 4.13 Å). The shortest Ho–Zn distance is 3.66 Å.", "Formation energy: −1.280 eV per atom, from bcc Cs (space group Im-3m), hcp Ho (space group P6_3/mmc, with weak ferromagnetic 5d moments in HSEsol), hcp Zn (space group P6_3/mmc) and trigonal Te (space group P3_121).", "Magnetism: no moments. Ho's 4f moment is left out, since its 4f electrons are held in the core.", "r²SCAN had relaxed the crystal to 36.56 Å³ per atom.", "Band gap (HSEsol): 2.00 eV, indirect, from Γ to the zone-boundary point k = (0, 1, 0). The least direct gap is 2.02 eV, at Γ. Spin–orbit coupling, which is left out, may narrow this gap. In our tests on 257 tellurides, pooled over methods from PBE and r²SCAN to hybrids and G₀W₀, it took 0.2 eV off the gap in the median, and up to 0.6. On this structure r²SCAN's gap is 1.73 eV, and direct. Here k is in the reciprocal axes of the conventional cell."]}, "run_times": {"this_calculation": ["Our DFT code, r²SCAN single point, 3 runs (12 atoms): from 12 s (20 k-points) to 23 s (120 k-points) on 4 vCPUs (AMD EPYC), summing to 52 s.", "Our DFT code, r²SCAN relaxation (12 atoms, 24 k-points, 6 steps): 19 s on 4 vCPUs (AMD EPYC).", "Our DFT code, r²SCAN relaxation (12 atoms, 120 k-points, 3 steps): 8 s on 16 vCPUs (AMD EPYC).", "Our DFT code, HSEsol relaxation (12 atoms, 20 k-points, 7 steps): 21 min on 16 vCPUs (Intel Xeon).", "Our DFT code, r²SCAN single point with band energies (12 atoms, 24 k-points, bands at 48 k-points): 7 s on 16 vCPUs (AMD EPYC).", "Our DFT code, r²SCAN single point with band energies (12 atoms, 24 k-points, bands at 8 k-points): 13 s on 4 vCPUs (AMD EPYC).", "Our DFT code, HSEsol single point with band energies (12 atoms, 24 k-points, bands at 1 k-point): 82 s on 16 vCPUs (AMD EPYC).", "Together these used 6.1 vCPU-hours."]}}